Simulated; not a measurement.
{"formula": "TiCrAlC", "space_group": "P-3m1", "property": "magnetic ground state among collinear orders", "method": {"name": "r²SCAN", "program": "dft", "known_error": "On metals of V to Ni other than oxides and halides in our tests, it told rightly whether a magnet has a net moment or is an antiferromagnet in 82 of 96, made strong magnets' net moments 14% too large on average, and gave moments to 13 of 22 that have no magnetic order. Its competing phases and elements may have used any of our builds. Put on one zero, their energies agreed within 0.13 meV per atom in nine of ten, but about one magnetic run in fifty ended in another state."}, "notes": ["The moments are spins alone, and a site's is that within a sphere whose radius is about 0.4 of its atom's shortest bond.", "A label such as C2 counts that element's sites, in the structure's order.", "r²SCAN puts the magnetic metals Cr, Fe and Co too low in energy beside many of their compounds, so one that has been made can seem unstable, most of all where that element is among its competing phases.", "Plain r²SCAN's moments in the antiferromagnetic metals that we tested were about right where the measured ones are large, but 1 to 2 μB too high where those are about 2 μB or less. Plain r²SCAN also gives moments, small or large, to many metals that have no magnetic order."], "caution": "Some of these results are doubtful; see the notes after them.", "values": {"magnetic_order": "antiferromagnetic", "kind_of_order_is_decided_in_this_method": true, "net_moment_μB_per_formula_unit": 0.0, "site_moments_μB": {"Cr": [1.24, -1.24], "C2": [0.1, -0.1]}, "list_of_orders": [{"order": "the ground state's order (spins opposed in 2/3 of the Cr–Cr pairs at 2.65 Å, none at 3.97 Å and 1/3 at 11.17 Å)", "energy_meV_per_magnetic_atom": -44}, {"order": "spins opposed in 2/3 of the Cr–Cr pairs at 2.65 Å, none at 3.97 Å and 2/3 at 11.17 Å", "energy_meV_per_magnetic_atom": -43}, {"order": "spins opposed in 2/3 of the Cr–Cr pairs at 2.65 Å, 1/3 at 3.97 Å and 1/3 at 11.17 Å (0.9 μB on Cr)", "energy_meV_per_magnetic_atom": -22}, {"order": "spins opposed in 1/3 of the Cr–Cr pairs at 2.65 Å, 2/3 at 3.97 Å and 1/3 at 11.17 Å (0.8 μB on Cr)", "energy_meV_per_magnetic_atom": -19.4}, {"order": "spins opposed in all of the Cr–Cr pairs at 2.65 Å, all at 3.97 Å and none at 11.17 Å (0.7 μB on Cr)", "energy_meV_per_magnetic_atom": -7.7}, {"order": "no moments", "energy_meV_per_magnetic_atom": 0}]}, "structure": {"cell": {"a": 2.961, "c": 13.175}, "sites": [["Ti", "2d", "1/3", "2/3", 0.0892], ["Cr", "2d", "1/3", "2/3", 0.4204], ["Al", "2d", "1/3", "2/3", 0.7363], ["C", "1a", 0, 0, 0], ["C", "1b", 0, 0, 0.5]], "relaxed_in": "r²SCAN", "starting_structure": "a calculated one from the Open Quantum Materials Database"}, "ground_state": {"method": "r²SCAN", "program": "dft", "energy_above_hull_meV_per_atom": 178}, "notes_on_the_results": {"notes": ["By their coarse meshes of k-points, the list's energies can be several meV off.", "Spins are opposed in 2/3 of the Cr–Cr pairs at 2.71 Å and in 2/3 at 2.96 Å. The spins form (101) layers 1.3 Å apart, two up and two down.", "This is the lowest state found from 17 collinear starts. The list's distances and energies, per Cr, are from rougher runs with fewer k-points, on the structure relaxed from parallel spins. With the two compared states relaxed and with the full k-points, this state lies 63 meV per Cr below the state without moments. The list leaves out further states, from −5.5 up.", "In its magnetic order, a distortion strains the crystal by up to 0.6% and shifts atoms by up to 0.03 Å, which is averaged out in the structure that is given."]}}